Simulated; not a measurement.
{"formula": "Cd4TeSe3", "space_group": "P-43m", "property": "barrier to an ion's migration", "of": {"ion": "Cd", "charge": 2, "mechanism": "vacancy", "path": "the easiest"}, "method": {"name": "HSE06 in a supercell, on paths from nudged elastic bands in the learned potential PET-MAD", "program": "The DFT code, with UPET 0.3.1 and ASE 3.30 for the paths", "known_error": "In our tests on 21 barriers of charged defects in insulators, nearly all of them vacancies, HSE06 missed the measured one by 0.16 eV on average and was too low in 17, where r²SCAN missed by 0.13 eV."}, "notes": ["The barrier is the least energy, above the lowest form of one isolated vacancy, at which the hops that were found join into an endless path. The energy to make the vacancy, its binding to other defects, and zero-point motion are left out.", "The potential's own values and the size corrections come from structures that the learned potential PET-MAD relaxed and DFT didn't. The potential was trained on r²SCAN, and has no notion of charge.", "Each energy has its own size correction, for the strain between the defect and its periodic copies, which the potential finds in a cell of 256 atoms. By a sum over point charges, the charge's interaction with its copies makes the barrier too high by about 0.5 eV divided by the static permittivity, which wasn't calculated.", "HSE06 samples the supercell's whole zone with a mesh of 4 k-points.", "Fixed settings of the search for hops, unless a run says otherwise: BFGS relaxes the defect's forms to 0.015 eV/Å or for 150 steps, whichever comes first. A band starts with 5 to 9 images between its ends, and has springs of 1 eV/Å² and the improved tangent. FIRE moves it to 0.3 eV/Å or for 25 steps, and then, with its top image climbing and looser limits for the others, to 0.04 eV/Å or for 80 steps. A band that passes a resting place is split there. A top image that hasn't settled is then moved on its own, by BFGS. A hop is given up if its ends relax to other places, if over 0.12 eV/Å is left on its top image, or if an atom jumps over 2.2 Å between images. In a larger cell BFGS relaxes each form and saddle to 0.01 eV/Å or for 110 steps, with a saddle kept from moving along its band. Any band still running 120 minutes into the search is stopped, and so is any relaxation at 180 minutes.", "Fixed settings of DFT's correction of a hop: it takes up to 10 quasi-Newton steps, which start from the potential's force constants and move no atom over 0.2 Å. They end once the next is predicted to change the energy by under 0.02 eV, or 0.06 after the last that is allowed, and that change is added. A saddle whose first forces reach 0.15 eV/Å (rms) is also tested by a step off it, if any step is left. HSE06 takes its own such steps after the semilocal functional's, from that one's geometry and force constants wherever it has settled the cell.", "The values leave out spin–orbit coupling.", "The remaining notes are on the crystal's structure and ground state.", "Without spin–orbit coupling, a narrow gap in r²SCAN+rVV10 of a compound of Sb, Te, Hg or Tl can be too wide as well as too narrow.", "With spin–orbit coupling a gap in r²SCAN+rVV10 is usually too narrow, so it needn't be nearer the real one than the gap without."], "caution": "Some of these results are doubtful; see the notes after them.", "values": {"barrier_eV": 0.85, "path_crosses_the_crystal": "in all three directions", "hops_calculated_in_DFT": [{"between": "two Cd sites", "length_Å": 4.39, "direction": "along ⟨110⟩", "saddle_above_the_lowest_form_eV": 0.85}], "neighbours_of_the_moving_ion": {"at_the_limiting_saddle": "2 Se at 2.54 to 2.78 Å and 2 Te at 2.93 to 3.04 Å", "nearest_other_atom_there": "Se at 3.40 Å", "nearest_Se_there_had_they_not_moved": "2.21 to 2.87 Å", "nearest_Se_when_it_is_on_its_lattice_site": "3 at 2.66 Å"}, "size_correction_in_the_barrier_eV": -0.04, "by_the_learned_potential_alone": {"barrier_eV": 0.84, "energies_along_the_limiting_hop_without_size_correction_eV": [0.0, 0.09, 0.32, 0.59, 0.83, 0.88, 0.77, 0.43, 0.14, 0.06, 0.01], "limiting_hop_bows_by_Å": 0.7}}, "structure": {"cell": {"a": 6.206}, "sites": [["Cd", "4e", 0.2589, 0.2589, 0.2589], ["Te", "1a", 0, 0, 0], ["Se", "3c", 0, 0.5, 0.5]], "relaxed_in": "r²SCAN+rVV10", "starting_structure": "an ordered model of a disordered alloy, made by putting other elements into a structure from the Materials Project or the Crystallography Open Database and relaxing it with the learned potential PET-OMat"}, "ground_state": {"method": "r²SCAN+rVV10", "program": "dft", "energy_above_hull_meV_per_atom": 11, "magnetic_order": "none"}, "notes_on_the_results": {"notes": ["The supercell has 64 atoms and repeats every 12.4 Å, with the crystal's lattice held. The vacancy is made by removing Cd²⁺, against a uniform background charge, so no polaron goes with it. The lattice is r²SCAN+rVV10's, and HSE06's own could give another barrier. Nothing is added to HSE06 for the dispersion forces that the ground state's method has. The potential has no notion of charge, so its own energies may be those of another charge.", "For comparison, r²SCAN+rVV10 by the DFT code puts the limiting saddle 0.78 eV above the same form of the vacancy, with the same correction for the cell's size, where HSE06 has 0.85. The semilocal functional's forces were already small for the vacancy, which it left as the potential had relaxed it.", "On the vacancy as the potential had relaxed it, HSE06 found forces of 0.06 eV/Å (rms), and took 1 step, which moved atoms by up to 0.07 Å. On the saddle as r²SCAN+rVV10 had relaxed it, HSE06 found forces of 0.03 eV/Å (rms), so small that the gain from relaxing was only estimated.", "In the supercell the potential has 0.88 eV for the saddle that limits its own easiest path, and on the same structures, with no atom moved, a second potential, PET-OMat, has 0.83 eV.", "The search follows a limited number of forms and hops, and can miss a lower path. Of 4 candidate hops, 3 were followed to a saddle."]}, "run_times": {"this_property": ["HSE06 single point (8 atoms, 32 k-points): 11 s on 16 vCPUs (AMD EPYC).", "HSE06 single point, 3 runs (63 atoms, 4 k-points, charged cell): 91 s to 1.9 min each on 32 vCPUs (AMD EPYC), summing to 5.2 min.", "r²SCAN+rVV10 single point (8 atoms, 32 k-points): 6 s on 4 vCPUs (Intel Xeon).", "r²SCAN+rVV10 single point, 3 runs (63 atoms, 4 k-points, charged cell): 14 to 28 s each on 16 vCPUs (AMD EPYC), summing to 63 s.", "The learned potential PET-MAD, relaxations and nudged elastic bands for a vacancy's hops (63 atoms, at least 3 paths, minima and saddles relaxed again with 255 atoms): 2.2 min on 16 vCPUs (AMD EPYC).", "The learned potential PET-MAD, finite-difference Hessian to precondition DFT's steps, 2 runs (63 atoms): 51 to 52 s each on 4 vCPUs (AMD EPYC).", "Together these used 3.8 vCPU-hours."]}}